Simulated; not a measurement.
{"formula": "Na11Li5Ba14N6", "space_group": "F-43m", "property": "Bader charges", "method": {"name": "r²SCAN, with Bader's analysis of the density", "program": "our DFT code", "known_error": "In our tests on over 100 crystals, our DFT code's and VASP's mean charges of an element differed by 0.01 e in the median, and by about 0.3 e at most, in perchlorates, where our DFT code's match a calculation with all the electrons."}, "notes": ["Sites are numbered by element in the order of the structure's list, and are given only where an element's atoms differ by 0.05 e or more.", "A Bader charge is not an oxidation state: in a salt it's usually smaller, and in an alloy it also counts how the atoms share the space.", "Our own script averages the atoms' charges, and gives any maximum of the density on a bond between two like atoms of a non-metal or metalloid to those atoms.", "Electrons between the atoms, as in an electride, count as an atom's unless the density has a maximum there."], "caution": "The crystal's structure or ground state is in some doubt; see the notes after the results.", "structure": {"cell": {"a": 17.846}, "sites": [["Na", "4a", 0, 0, 0], ["Na", "16e", 0.1723, 0.1723, 0.1723], ["Na", "24g", 0.5093, 0.25, 0.25], ["Li", "4b", 0.5, 0.5, 0.5], ["Li", "16e", 0.8175, 0.8175, 0.8175], ["Ba", "16e", 0.3981, 0.3981, 0.3981], ["Ba", "16e", 0.6024, 0.6024, 0.6024], ["Ba", "24f", 0.2162, 0, 0], ["N", "24f", 0.354, 0, 0]], "relaxed_in": "r²SCAN", "starting_structure": "a calculated one from the Materials Project"}, "values": {"mean_charges_e": {"Na": -0.27, "Li": 0.69, "Ba": 1.07, "N": -1.85}, "charges_of_unlike_sites_e": {"Na1": -0.46, "Na2": 0.04, "Na3": -0.43, "Li1": 0.88, "Li2": 0.64, "Ba1": 1.13, "Ba2": 1.13, "Ba3": 1.0}, "mean_basin_volumes_Å3": {"Na": 48.3, "Li": 11.5, "Ba": 40.3, "N": 21.4}, "electrons_outside_the_atoms_per_formula_unit": 4.44}, "ground_state": {"method": "r²SCAN", "program": "our DFT code", "energy_above_hull_meV_per_atom": 31, "magnetic_order": "none"}, "notes_on_the_results": {"notes": ["The density has maxima away from the nuclei, whose 4.44 electrons per formula unit belong to no atom.", "The basins leave out 10% of the cell, where the density is under 0.001 electrons per bohr³ or belongs to no atom.", "The remaining notes are on the crystal's structure and ground state.", "The crystal's relaxation moved far from the starting structure."]}, "run_times": {"this_property": ["Our DFT code, r²SCAN single point with Bader charges (36 atoms, 4×4×4 k-mesh): 48 s on 16 vCPUs (AMD EPYC)."]}}